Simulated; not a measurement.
{"formula": "ZnSb2F8", "space_group": "C2/m", "property": "Seebeck coefficient against doping and temperature", "of": {"carriers": "holes"}, "method": {"name": "Boltzmann equation at a constant relaxation time, on r²SCAN's bands with spin–orbit coupling and without rVV10", "program": "The DFT code and BoltzTraP2 26.3.1", "known_error": "In our only tests with gaps over 1 eV in r²SCAN, on three oxides and TiCoSb, whose gaps reach 2.2 eV, it fell short of all 14 measured coefficients, typically by a third."}, "notes": ["BoltzTraP2 interpolated the bands from 402 k-points that symmetry leaves distinct, and misses further points near the edges by about 1 meV.", "Each mass is that of one parabolic band with as many holes and the same conductivity or Seebeck coefficient.", "The values without an axis are for grains of all orientations side by side. In so low a symmetry the axes are the conductivity's principal ones, which are found anew at each doping and temperature.", "While one sign of carrier conducts, the coefficient depends on how the relaxation time changes with energy, and not on its length. The second set of values has scattering in proportion to the density of states, which in doped crystals missed measurements by more, nearly always falling short, and sometimes had the wrong sign.", "Doping only moves the Fermi level in the static crystal's bands, which is crude at 10²¹ per cm³. Phonon drag and polarons are left out, and whether the crystal can be so doped or so heated isn't calculated.", "The remaining notes are on the crystal's structure and ground state.", "The gap of a halide in r²SCAN+rVV10 is typically 25 to 35% too narrow, by our tests."], "caution": "Some of these results are doubtful; see the notes after them.", "structure": {"cell": {"a": 9.212, "b": 6.92, "c": 5.092, "beta": 107.15}, "sites": [["Zn", "2a", 0, 0, 0], ["Sb", "4i", 0.337, 0, 0.688], ["F", "4i", 0.1293, 0, 0.7305], ["F", "4i", 0.3919, 0, 0.0964], ["F", "8j", 0.142, 0.1985, 0.229]], "relaxed_in": "r²SCAN+rVV10", "starting_structure": "a calculated one from the Alexandria database"}, "values": {"net_doping_per_cm3": [1e+18, 1e+19, 1e+20, 1e+21], "seebeck_coefficient_microvolt_per_K": {"300 K": [722, 524, 327, 138], "600 K": [779, 581, 383, 184], "900 K": [806, 607, 409, 209]}, "seebeck_coefficient_with_scattering_by_density_of_states_microvolt_per_K": {"300 K": [677, 479, 285, 124], "600 K": [767, 569, 372, 181], "900 K": [802, 604, 405, 208]}, "seebeck_coefficient_by_axis_microvolt_per_K": {"best conducting": {"300 K": [730, 532, 335, 145], "600 K": [782, 584, 386, 185], "900 K": [800, 602, 403, 201]}, "second": {"300 K": [694, 496, 299, 119], "600 K": [773, 575, 377, 186], "900 K": [842, 644, 446, 257]}, "third": {"300 K": [696, 498, 300, 101], "600 K": [759, 561, 363, 170], "900 K": [806, 608, 410, 217]}}, "conductivity_over_relaxation_time_1e18_per_ohm_m_s": {"300 K": [0.014, 0.14, 1.4, 13], "600 K": [0.011, 0.11, 1.1, 11], "900 K": [0.0097, 0.097, 0.96, 9.1]}, "conductivity_over_relaxation_time_by_axis_1e18_per_ohm_m_s": {"best conducting": {"300 K": [0.032, 0.32, 3.2, 30], "600 K": [0.028, 0.28, 2.8, 26], "900 K": [0.023, 0.23, 2.3, 22]}, "second": {"300 K": [0.005, 0.05, 0.49, 4.0], "600 K": [0.0035, 0.035, 0.35, 3.2], "900 K": [0.0032, 0.032, 0.32, 3.1]}, "third": {"300 K": [0.0046, 0.046, 0.44, 3.4], "600 K": [0.003, 0.03, 0.3, 2.5], "900 K": [0.0024, 0.024, 0.24, 2.2]}}, "fermi_level_below_the_valence_band_top_eV": {"300 K": [-0.16, -0.1, -0.03, 0.04], "600 K": [-0.36, -0.24, -0.12, 0.01], "900 K": [-0.59, -0.41, -0.23, -0.03]}, "conductivity_mass_in_electron_masses": {"300 K": [2.0, 2.0, 2.1, 2.2], "600 K": [2.5, 2.5, 2.5, 2.6], "900 K": [2.9, 2.9, 2.9, 3.1]}, "seebeck_mass_in_electron_masses": {"300 K": [5.9, 5.9, 5.8, 5.4], "600 K": [4.6, 4.6, 4.5, 4.2], "900 K": [3.7, 3.7, 3.7, 3.4]}, "highest_power_factor_over_relaxation_time_1e10_W_per_m_K2_s": {"300 K": 25, "600 K": 36, "900 K": 40}, "doping_at_that_power_factor_per_cm3": {"300 K": 7e+20, "600 K": 1e+21, "900 K": 1e+21}, "seebeck_coefficient_at_that_power_factor_microvolt_per_K": {"300 K": 168, "600 K": 187, "900 K": 209}, "gap_of_these_bands_eV": 4.79}, "ground_state": {"method": "r²SCAN+rVV10", "program": "dft", "energy_above_hull_meV_per_atom": 24, "magnetic_order": "none"}, "notes_on_the_results": {"notes": ["The bands have a gap of 4.79 eV, against a gap of 4.83 eV without spin–orbit coupling.", "Within 0.3 eV of their top, the valence bands have maxima at a point near k = (0.26, 0.46, −0.25) (4 valleys) and at a point near k = (0, 0.58, 0.5) (2 valleys, 0.22 eV lower). Here k is in the reciprocal axes of the conventional cell. Valleys with a barrier of under 15 meV between them count as one.", "The highest power factor is sought among the dopings of 10¹⁷ to 10²¹ per cm³ that give the coefficient the carriers' own sign, and leave the Fermi level within 0.5 eV of the gap. At 900 K it is still rising at one of those limits."]}, "run_times": {"this_property": ["r²SCAN single point, 2 runs (11 atoms): 4 s (60 k-points) and 18 s (256 k-points) on 4 vCPUs (Intel Xeon).", "r²SCAN single point with band energies, 3 runs (11 atoms, 60 k-points): from 10 s (bands at 15 k-points) to 13 s (bands at 38 k-points) on 4 vCPUs (Intel Xeon), summing to 36 s.", "r²SCAN+SOC single point with band energies, 3 runs (11 atoms, 60 k-points): from 13 s (bands at 64 k-points) to 41 s (bands at 300 k-points) on 16 vCPUs (AMD EPYC), summing to 68 s.", "BoltzTraP2, band interpolation and Boltzmann transport (11 atoms, 5 bands, 402 irreducible k-points): 6 s on 4 vCPUs (AMD EPYC).", "BoltzTraP2, band interpolation and search for valleys (11 atoms, 5 bands, 402 irreducible k-points): 4 s on 4 vCPUs (AMD EPYC).", "Together these used 23 vCPU-minutes."]}}